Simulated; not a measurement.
{"formula": "AgCoPtO4", "space_group": "Imma", "property": "electric field gradients and quadrupole couplings", "method": {"name": "r²SCAN+U (U = 2.3 eV on Co)", "program": "dft", "known_error": "In our tests on 74 crystals, none a known magnet or with a U, 83 quadrupole couplings lay typically 10% from the measured ones, but small ones can be far off, and in four salts with nearly degenerate d orbitals Fe's Mössbauer splittings were mostly 1.6 to 3 times too large."}, "notes": ["The gradients are for atoms at rest. Vzz is the tensor's principal value of largest size. A coupling is the size of eQVzz/h, for the isotope's tabulated quadrupole moment Q (Stone, IAEA, INDC(NDS)-0833, 2021). A site's number counts its element's sites in the structure's order.", "Spin–orbit coupling is left out, which can move the gradients at and beside Pt. In our tests it moved some heavy elements' by next to nothing, and Bi's in Bi₂Se₃ by over half.", "The remaining notes are on the crystal's structure and ground state.", "r²SCAN+U puts Cu's and Ag's filled d levels too high, so such a compound's gap is typically 0.8 to 1.5 eV too narrow, and can close."], "caution": "Some of these results are doubtful; see the notes after them.", "values": {"sites": {"Ag": {"Vzz_1e21_V_per_m2": 7.15, "asymmetry": 0.99}, "Co": {"Vzz_1e21_V_per_m2": 3.15, "asymmetry": 0.05, "Vzz_axis": "along c (towards a neighbouring O)", "isotope": "59Co", "quadrupole_coupling_size_MHz": 31.9, "highest_NQR_line_MHz": 6.84}, "Pt": {"Vzz_1e21_V_per_m2": null}, "O1": {"Vzz_1e21_V_per_m2": 6.16, "asymmetry": 0.35, "isotope": "17O", "quadrupole_coupling_size_MHz": 3.81, "highest_NQR_line_MHz": 1.12}, "O2": {"Vzz_1e21_V_per_m2": -7.17, "asymmetry": 0.83, "isotope": "17O", "quadrupole_coupling_size_MHz": 4.44, "highest_NQR_line_MHz": 1.21}}}, "structure": {"cell": {"a": 5.795, "b": 6.385, "c": 8.645}, "sites": [["Ag", "4e", 0, 0.25, 0.6561], ["Co", "4c", 0.25, 0.25, 0.25], ["Pt", "4a", 0, 0, 0], ["O", "8h", 0, 0.0546, 0.2328], ["O", "8i", 0.2186, 0.25, 0.0265]], "relaxed_in": "r²SCAN+U (U = 2.3 eV on Co)", "starting_structure": "a calculated one from the Alexandria database"}, "ground_state": {"method": "r²SCAN+U", "program": "dft", "energy_above_hull_meV_per_atom": 57, "magnetic_order": "none"}, "notes_on_the_results": {"notes": ["In 10²¹ V/m², Vzz comes out as −9.44 (asymmetry 0.65) at Pt. That isn't given as a value, since it's what is left of large parts that cancel, on which our codes have disagreed.", "Among the atoms of Co, Vzz lies along 2 different directions.", "By Löwdin's projections, Co's d orbitals hold 7.28 electrons, and dxy + dx²−y² − (dxz + dyz)/2 − dz² is +0.05, with z along the axis of Vzz. These counts move charge from anions to cations, so they compare only between sites with like neighbours, and to about 0.03 electron. A positive imbalance makes Vzz more positive, but uneven p orbitals, which aren't counted, often outweigh it.", "Where the asymmetry is near 1, Vzz's sign and axis say little."]}, "run_times": {"this_property": ["r²SCAN+U single point with electric field gradients (14 atoms, 288 k-points): 29 s on 4 vCPUs (AMD EPYC).", "r²SCAN+U single point (14 atoms, 288 k-points): 37 s on 4 vCPUs (AMD EPYC).", "Together these used 4.4 vCPU-minutes."]}}